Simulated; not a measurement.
{"formula": "Cs4SBrF", "space_group": "P2_1/m", "property": "effective masses", "method": {"name": "r²SCAN+rVV10 without spin–orbit coupling or phonons, as the bare bands' conductivity masses, averaged over each edge's carriers at 300 K", "program": "The DFT code and BoltzTraP2 26.3.1", "known_error": "We have no test on bands as narrow as its holes', whose masses depend strongly on the functional, and whose real carriers often hop as small polarons, while in our tests the electrons' masses of 12 semiconductors were 8% off HSE06's."}, "notes": ["A carrier's mass is the harmonic mean over directions.", "The distance to the next band is the least at one k-point, among the states within 0.1 eV of the edge.", "A density-of-states mass gives the effective density of states at 300 K, and can lie under the conductivity mass where a band isn't parabolic.", "Values are capped at 50 mₑ. A heavier mass is only rough, and the interpolation's noise can make it far too light.", "Coordinates of k are in the reciprocal axes of the conventional cell.", "The remaining notes are on the crystal's structure and ground state.", "The gap in r²SCAN+rVV10 is typically 20 to 30% too narrow, by our tests."], "values": {"electron_mass_mₑ": 0.48, "electron_masses_by_direction_mₑ": {"along b": 0.43, "at 9° from a": 0.46, "at 9° from the normal to the ab plane": 0.56}, "electron_density_of_states_mass_mₑ": 0.47, "effective_density_of_conduction_states_at_300_K_per_cm3": 8e+18, "conduction_bottom_at": "Γ", "distance_to_the_next_conduction_band_eV": 0.95, "hole_mass_mₑ": 24, "hole_masses_by_direction_mₑ": {"along b": 12, "along a": 27, "normal to the ab plane": "over 50"}, "hole_density_of_states_mass_mₑ": 17, "effective_density_of_valence_states_at_300_K_per_cm3": 1.7e+21, "valence_top_at": "zone-boundary point k = (0, 0, 0.5)", "distance_to_the_next_valence_band_eV": 0.0}, "structure": {"cell": {"a": 7.989, "b": 7.534, "c": 10.049, "beta": 109.72}, "sites": [["Cs", "2e", 0.0652, 0.25, 0.4203], ["Cs", "2e", 0.073, 0.25, 0.8705], ["Cs", "4f", 0.4828, 0.0057, 0.2707], ["S", "2e", 0.7382, 0.25, 0.5622], ["Br", "2e", 0.7523, 0.25, 0.0615], ["F", "2e", 0.2715, 0.25, 0.7021]], "relaxed_in": "r²SCAN+rVV10", "starting_structure": "a calculated one from the Alexandria database"}, "ground_state": {"method": "r²SCAN+rVV10", "program": "dft", "energy_above_hull_meV_per_atom": 90, "magnetic_order": "none"}, "notes_on_the_results": {"notes": ["The valence band comes within 0.02 eV of its top at Γ too.", "Holes, whose edge lies at the zone-boundary point k = (0, 0, 0.5): 12.0 mₑ along b, 27.2 along a and 210 normal to the ab plane, with a harmonic mean of 24.0. Their band comes within 0.02 eV of that edge at Γ, where the gap counts as direct. Their density-of-states mass, with all bands and valleys, is 16.7 mₑ. At the edge's own wavevector, the next band lies 0.09 eV lower. Among the states within 0.1 eV of the edge, that vertical distance falls to zero."]}, "run_times": {"this_property": ["r²SCAN+rVV10 single point with band energies, 6 runs (14 atoms, 3×3×3 k-mesh): from 5 s (bands at 29 k-points) to 59 s (bands at 320 k-points) on 16 vCPUs, summing to 2.7 min.", "r²SCAN+rVV10 single point with band energies (14 atoms, 3×3×3 k-mesh, bands at 1 k-point): 17 s on 4 vCPUs (Intel Xeon).", "BoltzTraP2, band interpolation and Boltzmann transport (14 atoms, 7 bands, 443 irreducible k-points): 13 s on 4 vCPUs (AMD EPYC).", "Together these used 45 vCPU-minutes."]}}